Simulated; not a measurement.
{"formula": "LaMg5Sn2", "space_group": "Immm", "property": "plasma frequency and Fermi velocity", "method": {"name": "r²SCAN", "program": "The DFT code and BoltzTraP2 26.3.1", "known_error": "In our tests on 28 metals, its plasma frequencies missed the measured ones by 13% in the median and were mostly too high, most of all in the magnets Fe and FeSn, at 1.7 and 2.6 times the measured."}, "notes": ["BoltzTraP2 interpolated the bands from 1151 irreducible k-points. The sums over the Fermi surface are at 300 K, without spin–orbit coupling. The plasma frequency is Drude's, unscreened. All electrons are taken to have one mean free path λ, which isn't calculated. Correlations that make electrons heavier are left out."], "structure": {"cell": {"a": 4.448, "b": 8.645, "c": 10.713}, "sites": [["La", "2a", 0, 0, 0], ["Mg", "2d", 0.5, 0, 0.5], ["Mg", "8l", 0, 0.1819, 0.3546], ["Sn", "4j", 0.5, 0, 0.2313]], "relaxed_in": "r²SCAN", "starting_structure": "a calculated one from the Alexandria database"}, "values": {"plasma_frequency_eV": 3.29, "rms_fermi_velocity_1e5_m_per_s": 5.41, "resistivity_times_mean_free_path_1e-16_ohm_m2": 26.9, "lowest_plasma_frequency_eV": 2.03, "highest_plasma_frequency_eV": 4.12, "resistivity_times_mean_free_path_along_best_axis_1e-16_ohm_m2": 19.3, "resistivity_times_mean_free_path_along_worst_axis_1e-16_ohm_m2": 54.0}, "ground_state": {"method": "r²SCAN", "program": "dft", "energy_above_hull_meV_per_atom": 77, "magnetic_order": "none"}, "notes_on_the_results": {"notes": ["The plasma frequency is 4.12 eV along b, 3.37 along a and 2.03 along c, with a root mean square of 3.29. On their own k-mesh, these sums have 0.36 states per eV and atom at the Fermi level.", "The resistivity times λ is 19.3 × 10⁻¹⁶ Ω m² along b, 24.2 along a and 54.0 along c, with a harmonic mean of 26.9."]}, "run_times": {"this_property": ["r²SCAN single point with band energies (8 atoms, 288 k-points, bands at 78 k-points): 21 s on 4 vCPUs (AMD EPYC).", "r²SCAN single point with band energies, 6 runs (8 atoms, 288 k-points): from 8 s (bands at 188 k-points) to 22 s (bands at 1,151 k-points) on 16 vCPUs (AMD EPYC), summing to 87 s.", "BoltzTraP2, band interpolation and Boltzmann transport, 4 runs (8 atoms, 4 bands): from 3 s (78 irreducible k-points) to 8 s (1,151 irreducible k-points) on 4 vCPUs (AMD EPYC), summing to 20 s.", "Together these used 26 vCPU-minutes."]}}